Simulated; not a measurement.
{"what": "The least recoil energy that knocks Al off a surface, as in sputtering and in the ion step of plasma atomic layer etching", "surface": "bare AlN(10-10)", "kick": "It's given to the Al atom, along the outward normal.", "series": "Other records change the material, its ending, the modifier, its coverage, the kicked atoms or the angle.", "method": "Born–Oppenheimer molecular dynamics in plane-wave PAW DFT, with r²SCAN in VASP, a cutoff of 400 eV and no dipole correction. It has Γ alone, Gaussian smearing of 0.08 eV, whose free energy it follows, and the PAW files Al and N.", "search": "The kicked atoms are given one common velocity, and the rest start still, at 0 K. Velocity Verlet moves them on VASP's forces, with no thermostat and a time step that keeps each move under about 0.1 Å. As bonds stretch, the electrons are solved again from spin-polarised starts, and a lower state is taken. A trial near the threshold then goes back to about where that state became the lower. The energy that it still gains is added to the outward motion of the kicked atoms and their ligands. A trial ends once the leading atom has turned back, or has come clear, with whatever it carries, by 2.5 Å more than the covalent radii's sum and at least 4 Å, or by 0.8 Å less once it's over the whole slab and pulled by under 0.2 eV/Å. One that does neither in 1.6 ps or 700 steps, or that nears the slab's next image, counts as not leaving. One that is clear counts as leaving if it has energy to spare. That is its kinetic energy along the normal, less the binding that remains and the numerical drift of the total energy, of which a hot molecule, or one with atoms that weren't kicked, is charged only its rise's share. The binding comes from the slab and the fragment calculated apart, each neutral and as it stands. Kicks are tried until one that takes it off and one that doesn't lie within 6%. That assumes that a stronger kick never does less, which can fail where the atom runs into others or can take them with it. Where that seemed likely, a weaker kick was tried too.", "limits": "This is one site and one direction, and counts only the first flight. What leaves is taken to be neutral, and the electrons stay in their lowest state that was found. Their total spin is free to change, which a real flight may be too quick for, and would then cost more. There are no vibrations, which would spread the threshold, and no spin–orbit coupling, which would lower it for a heavy open-shell atom. It isn't the ion energy at which sputtering begins, since an ion passes on only part of its energy, and that has to be turned outwards.", "check_against_measurements": "Three thresholds in r²SCAN were checked against electron-beam damage. A threshold's largest part is the energy to free an atom, which was checked by 24 elements' cohesive energies, without zero-point or spin–orbit terms. In r²SCAN those are a mean of 0.36 eV (6%) off, and the differences between elements 0.51 eV (25%), of which 94% have the right sign. The three thresholds meet the marks that were set beforehand, and those differences miss theirs, of 20%. Neither check has a surface of this sort, so it's unchecked.", "slab": "Al₄₈N₄₈, over 93 Å². The slab was cut from the bulk crystal, with 4 bilayers and a bare, relaxed back. The lowest 2 are held. Its lattice is r²SCAN+rVV10's, from our DFT code. Its free atoms were relaxed in r²SCAN in VASP, to a largest force of 0.03 eV/Å.", "threshold_in_r²SCAN": {"eV": 13.7, "between_eV": [13.19, 13.92], "found": "where the spare energy vanishes, by interpolation", "the_Al_leaves_just_above_it_as": "Al", "ratio_to_the_frozen_removal_energy": 1.17}, "the_kicked_atoms": {"about": "In r²SCAN, before the kick. Bonds are judged by distance, up to 1.25 times the covalent radii's sum, but none is counted between a compound's cations, and only one for an H on a non-metal. Bader's charges scatter by about 0.1 e between like atoms.", "kicked_mass_Da": 27.0, "depth_of_the_Al_under_the_highest_atom_Å": 0.21, "bonds_to_the_rest_Å": {"Al–N": [1.76, 1.83, 1.83]}, "Bader_charges_e": {"the_kicked_Al": 2.32, "mean_of_the_atoms_that_hold_it": {"N": -2.37}}, "the_slab's_gap_on_these_k_points_eV": 3.16}, "frozen_removal_energy": {"about": "The energy to take the kicked atoms far away with every atom frozen, theirs and the slab's, as single points on the r²SCAN structure. The slab and the free atoms are each neutral, and each the lowest that a few starting spins led to. The other methods start from r²SCAN's electronic states, and only rVV10 has long-range dispersion. Nothing relaxes, so it's more than a desorption energy.", "eV": {"r²SCAN": 11.73, "r²SCAN+rVV10": 11.9, "PBEsol": 11.94, "RPBE": 10.6, "HSE06": 11.79}, "the_methods": "agree that it costs energy", "spread_eV": 1.34, "spread_%_of_r²SCAN's": 11.4, "moments_in_r²SCAN_μB": {"free Al": 1, "the slab that is left": 3.0}}, "trials_in_r²SCAN": [{"kick_eV": 13.19, "outcome": "Al comes clear, but would fall back", "after_fs": 132, "steps_calculated": 70, "highest_rise_Å": 4.75, "kinetic_energy_along_the_normal_eV": 0.07, "binding_that_remains_eV": 0.78, "spare_eV": -0.71, "gained_by_changes_of_spin_state_eV": 0.01, "drift_of_the_total_energy_%_of_the_kick": 0.0}, {"kick_eV": 13.92, "outcome": "Al leaves", "after_fs": 94, "steps_calculated": 66, "highest_rise_Å": 4.84, "kinetic_energy_along_the_normal_eV": 1.03, "binding_that_remains_eV": 0.7, "spare_eV": 0.24, "gained_by_changes_of_spin_state_eV": 0.02, "drift_of_the_total_energy_%_of_the_kick": 0.7}, {"kick_eV": 14.69, "outcome": "Al leaves", "after_fs": 82, "steps_calculated": 65, "highest_rise_Å": 4.83, "kinetic_energy_along_the_normal_eV": 1.81, "binding_that_remains_eV": 0.76, "spare_eV": 1.02, "gained_by_changes_of_spin_state_eV": 0.02, "drift_of_the_total_energy_%_of_the_kick": 0.3}, {"kick_eV": 16.72, "outcome": "Al leaves", "after_fs": 67, "steps_calculated": 55, "highest_rise_Å": 4.88, "kinetic_energy_along_the_normal_eV": 3.92, "binding_that_remains_eV": 0.94, "spare_eV": 2.99, "gained_by_changes_of_spin_state_eV": 0.19, "drift_of_the_total_energy_%_of_the_kick": -0.1}], "the_slowest_flight_that_left": {"about": "In r²SCAN, after the kick of 13.92 eV. The rise, the kinetic energy and the pull are along the normal, for the centre of mass of the kicked atoms with any ligands that hung on them, less any that have broken away. Their moment is that within the PAW spheres, which hold only part of it.", "columns": ["fs", "rise_Å", "kinetic_energy_eV", "the_cell's_potential_energy_eV", "pull_back_eV_per_Å", "moment_μB"], "rows": [[5.49, 0.54, 12.51, 1.41, 4.82, 0.0], [11.51, 1.07, 9.61, 4.14, 5.17, 0.19], [17.22, 1.52, 7.34, 6.14, 5.11, 0.21], [25.21, 2.05, 5.48, 7.86, 2.21, 0.01], [34.24, 2.58, 4.29, 8.9, 2.23, 0.01], [42.66, 3.02, 3.34, 9.9, 2.03, 0.01], [54.19, 3.54, 2.37, 10.68, 1.67, 0.01], [67.59, 4.04, 1.64, 11.15, 1.21, 0.02], [83.06, 4.53, 1.18, 11.86, 0.6, 0.06]], "hardest_pull_eV_per_Å": 5.96, "at_a_rise_of_Å": 0.81, "as_Al_comes_clear": {"angle_from_the_normal_deg": 29, "kinetic_energy_of_its_sideways_motion_eV": 0.32, "kinetic_energy_of_the_slab_eV": 1.01, "largest_move_of_an_atom_of_the_slab_Å": 0.36}}, "least_energy_of_a_particle_that_could_give_the_kick": {"about": "By the kinematics of one elastic head-on collision, from the r²SCAN threshold. They hold only for one direct hit from behind the atom, as by an electron that has crossed a thin foil, and aren't thresholds for a plasma's ions.", "an_ion_eV": {"He": 30.5, "Ne": 14.0, "Ar": 14.3, "Kr": 18.6, "Xe": 24.3}, "an_electron_keV": 148.0}, "tests_of_the_method": {"The frozen removal energy in r²SCAN on a shifted 2×2 mesh": {"eV": 11.77, "difference_eV": 0.04, "difference_%": 0.3}}, "structure": {"about": "In Å, with atoms counted from 0.", "cell": [[10.556, 0.0, 0.0], [-4.685, 8.773, 0.0], [0.0, 0.0, 22.9]], "symbols": ["Al", "Al", "Al", "Al", "Al", "Al", "N", "N", "N", "N", "N", "N", "Al", "Al", "Al", "Al", "Al", "Al", "N", "N", "N", "N", "N", "N", "Al", "Al", "Al", "Al", "Al", "Al", "N", "N", "N", "N", "N", "N", "Al", "Al", "Al", "Al", "Al", "Al", "N", "N", "N", "N", "N", "N", "Al", "Al", "Al", "Al", "Al", "Al", "N", "N", "N", "N", "N", "N", "Al", "Al", "Al", "Al", "Al", "Al", "N", "N", "N", "N", "N", "N", "Al", "Al", "Al", "Al", "Al", "Al", "N", "N", "N", "N", "N", "N", "Al", "Al", "Al", "Al", "Al", "Al", "N", "N", "N", "N", "N", "N"], "positions": [[4.044, 2.313, 2.201], [1.701, 6.699, 2.201], [6.782, 3.775, 2.202], [4.439, 8.161, 2.201], [-1.037, 5.237, 2.201], [1.306, 0.851, 2.201], [3.22, 3.856, 2.0], [0.877, 8.242, 2.0], [5.958, 5.318, 2.0], [8.3, 0.931, 2.001], [-1.861, 6.78, 2.0], [0.482, 2.393, 2.0], [4.313, 5.102, 2.763], [6.656, 0.716, 2.763], [-3.505, 6.564, 2.763], [-1.162, 2.178, 2.763], [-0.767, 8.026, 2.763], [1.576, 3.64, 2.763], [3.419, 6.777, 2.84], [5.762, 2.39, 2.84], [-4.399, 8.239, 2.84], [-2.057, 3.852, 2.84], [3.024, 0.928, 2.84], [0.681, 5.315, 2.84], [5.466, 2.944, 4.681], [3.124, 7.33, 4.68], [-2.352, 4.406, 4.681], [-0.01, 0.019, 4.68], [0.386, 5.868, 4.68], [2.728, 1.482, 4.68], [4.577, 4.608, 4.64], [6.92, 0.221, 4.64], [-3.241, 6.07, 4.64], [-0.898, 1.683, 4.64], [-0.503, 7.532, 4.64], [1.84, 3.146, 4.64], [5.673, 5.851, 5.512], [8.015, 1.465, 5.512], [-2.146, 7.314, 5.512], [0.197, 2.927, 5.512], [5.277, 0.003, 5.512], [2.934, 4.389, 5.512], [4.776, 7.529, 5.535], [7.119, 3.143, 5.536], [1.644, 0.218, 5.535], [-0.699, 4.605, 5.535], [4.381, 1.68, 5.535], [2.038, 6.067, 5.535], [6.844, 3.658, 7.347], [4.501, 8.045, 7.346], [-0.974, 5.121, 7.346], [1.368, 0.734, 7.346], [1.763, 6.583, 7.346], [4.106, 2.196, 7.346], [5.948, 5.335, 7.323], [8.291, 0.949, 7.323], [-1.87, 6.798, 7.322], [0.473, 2.411, 7.322], [0.868, 8.26, 7.322], [3.21, 3.873, 7.323], [-3.524, 6.6, 8.177], [-1.181, 2.213, 8.177], [-0.786, 8.062, 8.177], [1.557, 3.675, 8.177], [6.637, 0.751, 8.177], [4.294, 5.137, 8.177], [-4.412, 8.263, 8.218], [-2.069, 3.876, 8.218], [3.011, 0.952, 8.218], [0.668, 5.339, 8.218], [5.749, 2.414, 8.218], [3.406, 6.801, 8.218], [-2.334, 4.371, 10.095], [-4.676, 8.758, 10.095], [0.404, 5.834, 10.095], [2.746, 1.447, 10.095], [3.142, 7.296, 10.095], [5.485, 2.909, 10.095], [-3.228, 6.045, 10.016], [-0.885, 1.659, 10.016], [-0.49, 7.507, 10.016], [1.853, 3.121, 10.016], [6.933, 0.197, 10.016], [4.591, 4.583, 10.016], [-2.208, 7.43, 10.653], [0.135, 3.044, 10.653], [5.215, 0.119, 10.653], [2.872, 4.506, 10.653], [7.953, 1.581, 10.653], [5.61, 5.968, 10.653], [1.653, 0.201, 10.859], [-0.69, 4.588, 10.859], [4.391, 1.663, 10.859], [2.048, 6.05, 10.859], [7.129, 3.125, 10.859], [4.786, 7.512, 10.858]], "held_atoms": [0, 1, 2, 3, 4, 5, 6, 7, 8, 9, 10, 11, 12, 13, 14, 15, 16, 17, 18, 19, 20, 21, 22, 23, 24, 25, 26, 27, 28, 29, 30, 31, 32, 33, 34, 35, 36, 37, 38, 39, 40, 41, 42, 43, 44, 45, 46, 47], "kicked_atoms": [84], "direction_of_the_kick": [0, 0, 1], "moves_of_over_0.2_Å_by_the_end_of_the_trial_at_13.92_eV": {"Al 73": [0.04, -0.12, 0.21], "Al 75": [0.07, -0.1, 0.21], "N 78": [-0.19, -0.12, -0.11], "N 80": [0.2, 0.09, -0.11], "Al 84": [-0.39, 0.72, 4.84], "N 90": [-0.06, 0.11, 0.34]}}, "run_times": ["r²SCAN relaxation in VASP (96 atoms): 232 s on 16 vCPUs (AMD EPYC).", "single point in VASP (r²SCAN), 8 runs (95 to 96 atoms): 63 to 1,412 s each on 16 vCPUs (AMD EPYC, Intel Xeon).", "single points of a free atom or molecule in VASP, in several spin states (r²SCAN) (1 atoms): 30 s on 16 vCPUs (AMD EPYC).", "a leg of a r²SCAN trajectory in VASP, 9 runs (96 atoms): 1,762 to 5,484 s each on 16 vCPUs (AMD EPYC, Intel Xeon).", "single points in VASP (r²SCAN, r²SCAN+rVV10, PBEsol, RPBE), 2 runs (95 to 96 atoms): 201 to 266 s each on 16 vCPUs (AMD EPYC).", "single points of a free atom or molecule in VASP, in several spin states (r²SCAN, r²SCAN+rVV10, PBEsol, RPBE) (1 atoms): 40 s on 16 vCPUs (AMD EPYC).", "r²SCAN single point in VASP, with Bader's charges by critic2 (96 atoms): 118 s on 16 vCPUs (Intel Xeon).", "single points in VASP (r²SCAN, HSE06), 2 runs (95 to 96 atoms): 364 to 716 s each on 16 vCPUs (AMD EPYC).", "single points of a free atom or molecule in VASP, in several spin states (r²SCAN, HSE06) (1 atoms): 40 s on 16 vCPUs (AMD EPYC)."]}